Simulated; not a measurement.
{"series": "XPS lines: one dangling bond's passivants (at H150, a dangling bond on Si, backed by two N and one O) in a stack of Si₄O₅N₂ on Si(001), by the passivant", "what_changes": "the passivant. The atom with the hole differs too, as each member says", "about": "These values are gathered from the members' own records, and the series may have further members that aren't given here. A pair of members is compared in the methods that have both. The methods disagree on it if two put it in opposite orders, each by more than any stated margin, and it's otherwise too close to tell if one is within that margin. Signs are counted likewise. A percentage is null where the mean size is within the margin. Agreement between methods doesn't show that they're right.", "quantities": [{"quantity": "the change that the defect makes in an atom's N 1s binding energy, in eV, with the defect in charge 0", "methods_and_checks": ["XPS binding energies by ΔSCF in VASP 6.6.1, with plane waves to 420 eV and PAW potentials, in the screened hybrid HSE06, the meta-GGA r²SCAN and the GGA PBEsol, each self-consistent. A binding energy is the total energy with one core electron taken from one atom, less the ground state's, with the atoms held. The valence electrons relax about the hole. The hole is spherical and has no spin, and the other core electrons are frozen, so there are no multiplets, spin–orbit splittings, satellites or widths. The structures were relaxed beforehand in our DFT code's HSE06. The runs have the one k-point (¼, ¼, ¼). The electron leaves the cell, and the hole's periodic images are removed by this study's own solution of Komsa and Pasquarello's model, with the layers' calculated optical permittivities. That leaves a lone hole at its nearest interface, with the thick layer on each side going on for ever, and with any layer of under 8.5 Å between them as it is. No layer has free carriers. The defect has the lowest form that a search found near its site, from starts that were built by rule or proposed by learned potentials. It's named as it was built, and its bonds show what it became. Only a few of the added and near atoms have a hole. Most near ones were picked for a bond to an added atom or for the largest change of their potential in our DFT code, so they aren't typical. Each charge has the spin that a search for lower electronic states found in our DFT code, and keeps it with the hole. Of the charges that stayed at the defect, those given are up to three that HSE06 has lowest as the Fermi level crosses the gap of Si, with the one at its top, and the neutral one of a bare O vacancy. None under −4 was tried, and those over +4 only for some impurities and added protons. The defect's own images are removed by that model too, with static permittivities, and its cell is lined up with the clean stack at the far atoms. Each binding energy is calculated as a difference from the same line in a gas, and put on an absolute scale by the measured N 1s at 405.56 eV in NH₃ (as given in Huang, J. Chem. Theory Comput., 20, 7990, 2024). A shift uses no measured value. The valence edge of Si is its bulk's, at the layer's middle in the clean stack, in each functional's own bands, and a crystal's includes spin–orbit coupling. Its distance from this cell's last filled level is our DFT code's, with r²SCAN's for PBEsol. A measurement from the Fermi level is higher by that level's height over the edge. Against measurements, this study's HSE06 values (r²SCAN's at metals) were off on average by 0.32 eV (28.4%) in 55 shifts of atoms at interfaces or defects (with the right sign in 50 of the 51 of 0.3 eV or more), 0.33 eV (12.1%) in 16 shifts between layers (with the right sign in 16 of the 16 of 0.3 eV or more) and 0.42 eV (42% of a typical shift of 1 eV) in 38 lines counted from another element's or from a metal's Fermi level. Our marks are 25% with nine right signs in ten for each of the first two groups, and 0.5 eV for the third. By those, the first misses. Without GeO₂'s values, whose miss led us to change Ge's PAW file, the first group was 0.29 eV (26.6%) off, and the first misses. 49 more measured values have no calculated one. A measured peak's assignment to a bonding is itself often inferred, and some were measured on another shell, as Ga's and Ge's 3d. As a test of the frozen core, HSE06's shifts between gas molecules were set against all-electron ΔSCF in PySCF: N 1s was, on average over 5 shifts, 0.07 eV (2%) off. Each value is one atom's, in one small model, and atoms of one bonding differ by a few tenths of an eV in a glass. The core is frozen but for the hole."], "members": [{"member": "a dangling bond on Si, backed by two N and one O, with B in place of the Si (built at H150 and Si149), 1.6 Å into the amorphous Si₄O₅N₂ from interface 1: N128, bonded to the added B, with bonds to two Si and one B", "HSE06": -0.04, "r²SCAN": -0.05, "PBEsol": -0.05}, {"member": "a dangling bond on Si, backed by two N and one O, with Cl (built at H150), 2.3 Å into the amorphous Si₄O₅N₂ from interface 1: N126, 2.4 Å from the defect's centre, with bonds to three Si", "HSE06": 0.16, "r²SCAN": 0.16, "PBEsol": 0.15}], "agreement": {"margin": 0.1, "all methods": {"on_each_member's_sign": {"agree": 1, "disagree": 0, "too_close_to_tell": 1}, "on_each_pair's_order": {"agree": 1, "disagree": 0}}, "r²SCAN against HSE06": {"on_each_member's_sign": {"agree": 1, "disagree": 0, "too_close_to_tell": 1}, "on_each_pair's_order": {"agree": 1, "disagree": 0}, "mean_difference": -0.005, "mean_absolute_difference_as_percent_of_the_mean_size": null, "mean_absolute_difference_in_changes_between_members_as_percent_of_their_mean_size": 5.0}, "PBEsol against HSE06": {"on_each_member's_sign": {"agree": 1, "disagree": 0, "too_close_to_tell": 1}, "on_each_pair's_order": {"agree": 1, "disagree": 0}, "mean_difference": -0.01, "mean_absolute_difference_as_percent_of_the_mean_size": null, "mean_absolute_difference_in_changes_between_members_as_percent_of_their_mean_size": 0.0}}}, {"quantity": "the change that the defect makes in an atom's O 1s binding energy, in eV, with the defect in charge 0", "methods_and_checks": ["XPS binding energies by ΔSCF in VASP 6.6.1, with plane waves to 420 eV and PAW potentials, in the screened hybrid HSE06, the meta-GGA r²SCAN and the GGA PBEsol, each self-consistent. A binding energy is the total energy with one core electron taken from one atom, less the ground state's, with the atoms held. The valence electrons relax about the hole. The hole is spherical and has no spin, and the other core electrons are frozen, so there are no multiplets, spin–orbit splittings, satellites or widths. The structures were relaxed beforehand in our DFT code's HSE06. The runs have the one k-point (¼, ¼, ¼). The electron leaves the cell, and the hole's periodic images are removed by this study's own solution of Komsa and Pasquarello's model, with the layers' calculated optical permittivities. That leaves a lone hole at its nearest interface, with the thick layer on each side going on for ever, and with any layer of under 8.5 Å between them as it is. No layer has free carriers. The defect has the lowest form that a search found near its site, from starts that were built by rule or proposed by learned potentials. It's named as it was built, and its bonds show what it became. Only a few of the added and near atoms have a hole. Most near ones were picked for a bond to an added atom or for the largest change of their potential in our DFT code, so they aren't typical. Each charge has the spin that a search for lower electronic states found in our DFT code, and keeps it with the hole. Of the charges that stayed at the defect, those given are up to three that HSE06 has lowest as the Fermi level crosses the gap of Si, with the one at its top, and the neutral one of a bare O vacancy. None under −4 was tried, and those over +4 only for some impurities and added protons. The defect's own images are removed by that model too, with static permittivities, and its cell is lined up with the clean stack at the far atoms. Each binding energy is calculated as a difference from the same line in a gas, and put on an absolute scale by the measured O 1s at 539.9 eV in H₂O (as given in Huang, J. Chem. Theory Comput., 20, 7990, 2024). A shift uses no measured value. The valence edge of Si is its bulk's, at the layer's middle in the clean stack, in each functional's own bands, and a crystal's includes spin–orbit coupling. Its distance from this cell's last filled level is our DFT code's, with r²SCAN's for PBEsol. A measurement from the Fermi level is higher by that level's height over the edge. Against measurements, this study's HSE06 values (r²SCAN's at metals) were off on average by 0.32 eV (28.4%) in 55 shifts of atoms at interfaces or defects (with the right sign in 50 of the 51 of 0.3 eV or more), 0.33 eV (12.1%) in 16 shifts between layers (with the right sign in 16 of the 16 of 0.3 eV or more) and 0.42 eV (42% of a typical shift of 1 eV) in 38 lines counted from another element's or from a metal's Fermi level. Our marks are 25% with nine right signs in ten for each of the first two groups, and 0.5 eV for the third. By those, the first misses. Without GeO₂'s values, whose miss led us to change Ge's PAW file, the first group was 0.29 eV (26.6%) off, and the first misses. 49 more measured values have no calculated one. A measured peak's assignment to a bonding is itself often inferred, and some were measured on another shell, as Ga's and Ge's 3d. Of the shifts in the first two groups, O's 12 were 0.50 eV (32.1%) off. As a test of the frozen core, HSE06's shifts between gas molecules were set against all-electron ΔSCF in PySCF: O 1s was, on average over 15 shifts, 0.02 eV (1%) off. Each value is one atom's, in one small model, and atoms of one bonding differ by a few tenths of an eV in a glass. The core is frozen but for the hole."], "members": [{"member": "a dangling bond on Si, backed by two N and one O, with B in place of the Si (built at H150 and Si149), 1.6 Å into the amorphous Si₄O₅N₂ from interface 1: O197, bonded to the added B, with bonds to one B and one Si", "HSE06": 0.35, "r²SCAN": 0.32, "PBEsol": 0.32}, {"member": "a dangling bond on Si, backed by two N and one O, with F (built at H150), 2.4 Å into the amorphous Si₄O₅N₂ from interface 1: O190, 3.3 Å from the defect's centre, with bonds to two Si", "HSE06": -0.11, "r²SCAN": -0.1, "PBEsol": -0.1}], "agreement": {"margin": 0.1, "all methods": {"on_each_member's_sign": {"agree": 1, "disagree": 0, "too_close_to_tell": 1}, "on_each_pair's_order": {"agree": 1, "disagree": 0}}, "r²SCAN against HSE06": {"on_each_member's_sign": {"agree": 1, "disagree": 0, "too_close_to_tell": 1}, "on_each_pair's_order": {"agree": 1, "disagree": 0}, "mean_difference": -0.01, "mean_absolute_difference_as_percent_of_the_mean_size": 8.7, "mean_absolute_difference_in_changes_between_members_as_percent_of_their_mean_size": 8.7}, "PBEsol against HSE06": {"on_each_member's_sign": {"agree": 1, "disagree": 0, "too_close_to_tell": 1}, "on_each_pair's_order": {"agree": 1, "disagree": 0}, "mean_difference": -0.01, "mean_absolute_difference_as_percent_of_the_mean_size": 8.7, "mean_absolute_difference_in_changes_between_members_as_percent_of_their_mean_size": 8.7}}}, {"quantity": "the change that the defect makes in an atom's Si 2p binding energy, in eV, with the defect in charge 0", "methods_and_checks": ["XPS binding energies by ΔSCF in VASP 6.6.1, with plane waves to 420 eV and PAW potentials, in the screened hybrid HSE06, the meta-GGA r²SCAN and the GGA PBEsol, each self-consistent. A binding energy is the total energy with one core electron taken from one atom, less the ground state's, with the atoms held. The valence electrons relax about the hole. The hole is spherical and has no spin, and the other core electrons are frozen, so there are no multiplets, spin–orbit splittings, satellites or widths. The structures were relaxed beforehand in our DFT code's HSE06. The runs have the one k-point (¼, ¼, ¼). The electron leaves the cell, and the hole's periodic images are removed by this study's own solution of Komsa and Pasquarello's model, with the layers' calculated optical permittivities. That leaves a lone hole at its nearest interface, with the thick layer on each side going on for ever, and with any layer of under 8.5 Å between them as it is. No layer has free carriers. The defect has the lowest form that a search found near its site, from starts that were built by rule or proposed by learned potentials. It's named as it was built, and its bonds show what it became. Only a few of the added and near atoms have a hole. Most near ones were picked for a bond to an added atom or for the largest change of their potential in our DFT code, so they aren't typical. Each charge has the spin that a search for lower electronic states found in our DFT code, and keeps it with the hole. Of the charges that stayed at the defect, those given are up to three that HSE06 has lowest as the Fermi level crosses the gap of Si, with the one at its top, and the neutral one of a bare O vacancy. None under −4 was tried, and those over +4 only for some impurities and added protons. The defect's own images are removed by that model too, with static permittivities, and its cell is lined up with the clean stack at the far atoms. Each binding energy is calculated as a difference from the same line in a gas, and put on an absolute scale by the measured Si 2p at 107.3 eV in SiH₄ (as given in Ozaki, arXiv:1607.05544, 2016). A shift uses no measured value. The valence edge of Si is its bulk's, at the layer's middle in the clean stack, in each functional's own bands, and a crystal's includes spin–orbit coupling. Its distance from this cell's last filled level is our DFT code's, with r²SCAN's for PBEsol. A measurement from the Fermi level is higher by that level's height over the edge. Against measurements, this study's HSE06 values (r²SCAN's at metals) were off on average by 0.32 eV (28.4%) in 55 shifts of atoms at interfaces or defects (with the right sign in 50 of the 51 of 0.3 eV or more), 0.33 eV (12.1%) in 16 shifts between layers (with the right sign in 16 of the 16 of 0.3 eV or more) and 0.42 eV (42% of a typical shift of 1 eV) in 38 lines counted from another element's or from a metal's Fermi level. Our marks are 25% with nine right signs in ten for each of the first two groups, and 0.5 eV for the third. By those, the first misses. Without GeO₂'s values, whose miss led us to change Ge's PAW file, the first group was 0.29 eV (26.6%) off, and the first misses. 49 more measured values have no calculated one. A measured peak's assignment to a bonding is itself often inferred, and some were measured on another shell, as Ga's and Ge's 3d. Of the shifts in the first two groups, Si's 36 were 0.20 eV (10.8%) off. As a test of the frozen core, HSE06's shifts between gas molecules were set against all-electron ΔSCF in PySCF: Si 2p was, on average over 5 shifts, 0.26 eV (12%) too large. Each value is one atom's, in one small model, and atoms of one bonding differ by a few tenths of an eV in a glass. The core is frozen but for the hole."], "members": [{"member": "a dangling bond on Si, backed by two N and one O, with Cl (built at H150), 2.3 Å into the amorphous Si₄O₅N₂ from interface 1: Si149, bonded to the added Cl, with bonds to two N, one Cl and one O", "HSE06": 0.75, "r²SCAN": 0.74, "PBEsol": 0.68}, {"member": "a dangling bond on Si, backed by two N and one O, with F (built at H150), 2.4 Å into the amorphous Si₄O₅N₂ from interface 1: Si149, bonded to the added F, with bonds to two N, one F and one O", "HSE06": 0.88, "r²SCAN": 0.87, "PBEsol": 0.8}], "agreement": {"margin": 0.1, "all methods": {"on_each_member's_sign": {"agree": 2, "disagree": 0}, "on_each_pair's_order": {"agree": 1, "disagree": 0}}, "r²SCAN against HSE06": {"on_each_member's_sign": {"agree": 2, "disagree": 0}, "on_each_pair's_order": {"agree": 1, "disagree": 0}, "mean_difference": -0.01, "mean_absolute_difference_as_percent_of_the_mean_size": 1.2, "mean_absolute_difference_in_changes_between_members_as_percent_of_their_mean_size": 0.0}, "PBEsol against HSE06": {"on_each_member's_sign": {"agree": 2, "disagree": 0}, "on_each_pair's_order": {"agree": 1, "disagree": 0}, "mean_difference": -0.075, "mean_absolute_difference_as_percent_of_the_mean_size": 9.2, "mean_absolute_difference_in_changes_between_members_as_percent_of_their_mean_size": 7.7}}}]}